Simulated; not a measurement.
{"formula": "KNaNbOF5", "space_group": "Pna2_1", "property": "refractive index and optical absorption", "method": {"name": "r²SCAN by independent particles, moved to HSE06's gap, without excitons, local fields, phonons or spin–orbit coupling", "program": "dft", "known_error": "In our tests on 54 crystals with direct gaps over 1.2 eV, it missed the refractive index measured below the gap by 3% on average, while Abbe numbers were about a quarter too high, and absorption near the edge was often only half the measured."}, "notes": ["The onsets share the error of HSE06's gap. In our tests on 35 oxides of early transition metals to which it gave over 4 eV, HSE06's gap was always wider than the measured one, mostly an edge of absorption, by 1.0 eV on average.", "The remaining notes are on the crystal's structure and ground state.", "In a wide-gap oxide of Ti, V, Nb, Ta, Mo or W, the gap in r²SCAN is typically 0 to 15% below the measured edge of absorption, by our tests."], "values": {"refractive_index_at_long_wavelengths": 1.51, "electronic_permittivity": 2.28, "refractive_index_at_589_nm": 1.53, "refractive_index_at_589_nm_by_polarisation": {"along a": 1.58, "along b": 1.51, "along c": 1.48}, "birefringence_at_long_wavelengths": 0.09, "birefringence_at_589_nm": 0.097, "abbe_number": 54, "onset_of_direct_absorption_at_1_per_μm_eV": 6.54, "onset_above_band_gap_eV": 0.01, "onset_of_direct_absorption_at_10_per_μm_eV": 7.59, "direct_absorption_at_589_nm_per_μm": 0, "efficiency_of_an_ideal_solar_cell_0.5_μm_thick_by_direct_absorption_percent": 0.0}, "structure": {"cell": {"a": 11.837, "b": 5.884, "c": 8.143}, "sites": [["K", "4a", 0.0402, 0.0331, 0], ["Na", "4a", 0.1374, 0.5508, 0.246], ["Nb", "4a", 0.1519, 0.5412, 0.7394], ["O", "4a", 0.2209, 0.902, 0.199], ["F", "4a", 0.003, 0.2842, 0.2762], ["F", "4a", 0.0467, 0.285, 0.705], ["F", "4a", 0.126, 0.647, 0.5152], ["F", "4a", 0.1396, 0.4641, 0.9727], ["F", "4a", 0.2116, 0.837, 0.8019]], "relaxed_in": "r²SCAN", "starting_structure": "a measured one from the Crystallography Open Database"}, "ground_state": {"method": "r²SCAN", "program": "dft", "energy_above_hull_meV_per_atom": 4, "magnetic_order": "none"}, "notes_on_the_results": {"notes": ["Every transition is moved up by 1.33 eV, which makes the least direct gap 6.54 eV, as in HSE06. That is also its band gap, to within 0.02 eV.", "The transition across r²SCAN's least direct gap, at Γ, is forbidden or nearly so: its Kane energy 2|p|²/m is under 0.01 eV. The first transition at that point whose mean Kane energy is 1 eV or more lies 1.14 eV higher.", "Up to 14 eV, the mean ε₂, smoothed by 0.1 eV, has 5 peaks, of which the lowest in energy and the most prominent are 5.1 at 7.8 eV, 4.3 at 8.4 eV, 1.7 at 9.4 eV and 3.3 at 12.3 eV."]}, "run_times": {"this_property": ["HSE06 single point with band energies (36 atoms, 18 k-points, bands at 8 k-points): 50 s on 32 vCPUs (AMD EPYC).", "r²SCAN single point with independent-particle optics (36 atoms, 36 k-points, 18-point k-mesh for the optics, 281 bands, k·p interpolation between the k-points): 2.8 min on 4 vCPUs (AMD EPYC).", "r²SCAN single point with independent-particle optics (36 atoms, 36 k-points, 1 k-point for the optics, 92 empty bands): 42 s on 16 vCPUs (Intel Xeon).", "Together these used 49 vCPU-minutes."]}}